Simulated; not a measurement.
{"material": "amorphous Hf₈₅Al₁₅ oxynitride with 13% N", "nominal_atomic_percent": {"Al": 5.34, "Hf": 30.28, "N": 8.37, "O": 56.01}, "how_its_cells_were_made": "The learned potential PET-MAD-S 1.6 cooled 6 melts of about 102 atoms (starting temperature 4300 to 4500 K) at 95 to 300 K/ps, with its pressure corrected to DFT's, to 45% of their starting temperature, and then to 300 K in a few ps. VASP, in r²SCAN+rVV10 without spin, then relaxed each glass's atoms and volume at 0 K. Springs kept the hot anions from pairing. So fast a quench leaves more disorder than a real glass has, and the composition may really crystallise or unmix.", "cell": "Number 6 of 6. One cell's values scatter about the glass's.", "atoms_in_the_cell": {"Al": 6, "Hf": 30, "N": 8, "O": 57}, "structure": {"method": "A learned potential's quench, last relaxed in r²SCAN+rVV10 by our DFT code.", "cubic_cell_side_angstrom": 10.927, "positions_angstrom": {"Al": [[4.95, 1.43, 4.34], [5.35, 10.78, 0.4], [9.03, 2.41, 3.09], [10.29, 8.21, 7.6], [10.32, 2.36, 7.2], [8.02, 6.34, 8.15]], "Hf": [[8.42, 4.05, 0.19], [1.49, 1.23, 9.0], [3.35, 7.21, 3.15], [7.7, 10.38, 3.04], [2.45, 1.3, 5.77], [2.62, 5.15, 5.59], [2.66, 10.37, 3.02], [5.74, 6.1, 5.89], [0.29, 5.08, 2.53], [2.34, 8.76, 5.92], [1.28, 3.99, 10.83], [8.85, 4.66, 4.81], [7.91, 10.88, 7.38], [8.21, 6.95, 2.41], [5.92, 4.57, 3.0], [4.85, 1.21, 7.99], [2.96, 3.18, 3.07], [10.55, 5.06, 8.07], [5.46, 8.42, 8.44], [4.49, 3.13, 10.57], [3.04, 6.01, 8.75], [6.99, 3.55, 8.57], [5.22, 7.25, 0.32], [8.98, 0.83, 10.84], [0.57, 7.26, 10.8], [2.93, 9.38, 10.67], [5.44, 9.74, 5.5], [8.56, 8.6, 10.54], [10.27, 10.7, 5.28], [10.86, 9.25, 2.22]], "N": [[4.48, 0.67, 5.97], [9.84, 7.49, 1.2], [3.21, 1.28, 3.67], [4.93, 6.63, 9.32], [3.96, 8.91, 4.18], [8.66, 5.01, 9.22], [5.15, 9.18, 10.36], [1.44, 10.47, 5.1]], "O": [[0.81, 5.6, 9.57], [8.31, 2.41, 9.72], [2.21, 7.0, 5.04], [9.73, 6.06, 3.65], [7.45, 10.23, 5.54], [5.03, 3.17, 4.18], [1.45, 5.87, 1.06], [3.16, 4.69, 10.23], [1.03, 9.14, 0.37], [5.06, 1.2, 10.17], [5.97, 10.33, 7.77], [0.13, 3.14, 8.68], [8.28, 10.4, 9.47], [9.74, 9.33, 3.91], [6.17, 7.89, 6.37], [7.49, 7.89, 8.77], [10.12, 7.99, 9.38], [9.16, 10.06, 1.13], [2.68, 10.62, 9.14], [7.7, 3.32, 3.88], [7.06, 5.14, 7.1], [1.02, 8.18, 7.21], [1.42, 3.31, 1.82], [2.1, 5.15, 3.47], [9.63, 9.68, 6.95], [10.23, 3.58, 3.66], [4.5, 3.51, 1.69], [3.94, 8.86, 7.08], [5.15, 6.21, 2.12], [2.97, 1.93, 7.68], [6.38, 3.93, 10.55], [4.46, 5.66, 4.39], [3.53, 7.91, 1.21], [0.89, 0.02, 2.36], [2.41, 2.34, 10.4], [8.77, 2.31, 1.37], [9.16, 1.27, 6.49], [6.83, 1.79, 7.57], [6.86, 0.08, 1.24], [2.19, 3.22, 5.1], [7.23, 7.49, 0.61], [2.37, 7.66, 9.66], [7.24, 8.49, 3.14], [0.67, 1.2, 6.97], [4.99, 3.25, 8.55], [7.63, 5.04, 1.81], [3.73, 10.64, 1.23], [5.93, 0.13, 3.75], [9.82, 3.91, 6.47], [9.15, 0.83, 3.76], [4.07, 5.58, 6.94], [1.59, 8.35, 2.91], [1.51, 5.3, 7.21], [7.13, 5.78, 4.36], [10.77, 0.84, 10.1], [10.32, 4.42, 0.75], [9.49, 6.65, 7.14]]}}, "density": {"method": "The volume that VASP's r²SCAN+rVV10 gave after the learned potential's quench.", "known_error": "It was 4% from the measured density (root mean square) in 45 oxide glasses and dense films.", "g_per_cm3": 8.33}, "thermal_conductivity": {"method": "Calculated by the harmonic theory of Allen and Feldman, in r²SCAN+rVV10 without spin, by our plane-wave PAW DFT code. That relaxed the cell's atoms again at its volume, to 0.003 eV/Å, and found its force constants by perturbation theory, at 500 eV and Γ. They were interpolated to 4×4×4 wavevectors, with the long-ranged forces of the Born charges. A mode's diffusivity sums its couplings to the others by the heat flux, and we gave that sum's delta function a Gaussian's standard deviation of 1.2 meV, which is four spacings of the lower half of the modes. The modes have Bose–Einstein statistics, and the structure is frozen at every temperature. Anharmonicity, the long free paths of sound waves, any electrons' heat and a film's interfaces are left out.", "known_error": "It usually reads low, and it failed its check on films. For about 55 bulk oxide glasses at room temperature, it gave a median 0.8 of the measured value, and 0.65 to 1.1 for eight in ten. About a quarter of those were measured as diffusivities, which we multiplied by our own heat capacities. For 19 oxide and nitride films the median was 0.8 too, but that range was 0.5 to 1.6, and it predicted the changes between one laboratory's films no better than assuming none. In–Zn and In–Ga–Zn oxides read 0.45 to 0.75, and no oxide of Hf or Zr could be checked. Other temperatures are nearly unchecked, and the cold values can be much lower still, as Si₃N₄'s was at 100 K.", "at_300_k_w_per_m_k": 0.766, "along_x_y_and_z_at_300_k_w_per_m_k": [0.794, 0.738, 0.767], "by_temperature_w_per_m_k": {"100 K": 0.368, "150 K": 0.509, "200 K": 0.62, "250 K": 0.704, "300 K": 0.766, "400 K": 0.846, "500 K": 0.892, "600 K": 0.92}}, "dielectric_response": {"method": "Perturbation theory in r²SCAN+rVV10 by our DFT code, on a shifted 2×2×2 mesh, with the ions' part from the harmonic modes at Γ. One soft mode can dominate that part in a cell.", "known_error": "These weren't themselves checked against measurements. In 356 oxide cells both constants were a median 2% above those of a method in VASP, whose static constant erred by about 25% against measured oxides. That one was 1.6 to 1.8 times too high for five of nine films with much La or Zr, and only 0.4 to 0.6 of the four highest measured constants, those of Nb₂O₅, SrTa₂O₆, LaLuO₃ and a bismuth borate.", "electronic_dielectric_constant": 4.3, "static_dielectric_constant": 16.5, "mean_born_charges_e": {"Al": 2.87, "Hf": 4.82, "N": -2.97, "O": -2.42}}, "notes_on_the_results": {"remarks": ["1 of the 6 melts showed Bragg peaks at first, and ended amorphous only when cooled again, faster."]}, "run_times": ["r²SCAN+rVV10 relaxation, perturbation theory with a field and Allen–Feldman sums in our DFT code (101 atoms): 824 s on 16 vCPUs (AMD EPYC)."]}